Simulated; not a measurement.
{"formula": "CuMgGe2O6", "space_group": "C2/c", "property": "relaxed structure and formation energy", "method": {"name": "r²SCAN+U (U = 3 eV on Cu)", "program": "dft", "known_error": "On oxides, oxysalts and halides of mono- and divalent Cu in our tests, each left out of the fit of its elements' energies, it missed measured formation enthalpies by 0.02 eV per atom on average. Its competing phases and elements may have used one too. Put on one zero, their energies agreed within 0.13 meV per atom in nine of ten, but about one magnetic run in fifty ended in another state."}, "notes": ["The hull is built from a list of measured and predicted phases of these elements, in the same method. Most of those were relaxed by a learned potential and then loosely by DFT, which in a few left the potential's cell as it was.", "The energies of the metals with a U, and of O₂, F₂ and Cl₂, each have a shift that is fitted to measured formation enthalpies.", "A label such as O1 counts that element's sites, in the structure's order.", "In our tests on ten oxides and oxychlorides of divalent Cu, the gap in r²SCAN with a U missed measured ones by 0.4 eV on average, and was from 1.0 too narrow to 0.4 too wide.", "r²SCAN+U can choose the wrong magnetic order, or give one to a crystal that really has none."], "caution": "Some of these results are doubtful; see the notes after them.", "values": {"formation_energy_eV_per_atom": -1.939, "energy_above_hull_meV_per_atom": 19, "band_gap_eV": 2.22, "gap_is_direct": false, "least_direct_gap_eV": 2.38, "density_g_per_cm3": 4.97, "volume_Å3_per_atom": 11.01, "magnetic_order": "antiferromagnetic", "kind_of_order_is_decided_in_this_method": true, "net_moment_μB_per_formula_unit": 0.0, "dimensions_of_bonding": 3, "is_polar": false, "nearest_neighbours_Å": {"Ge–O": 1.73, "Cu–O": 1.92, "Mg–O": 2.04}, "neighbours": {"Cu": "6 O (2 at 1.92, 2 at 2.15 and 2 at 2.35 Å) [CuO₆ octahedron, uneven bonds, angles 82 to 101°]", "Mg": "6 O (2 at 2.04, 2 at 2.08 and 2 at 2.14 Å) [MgO₆ octahedron, angles 82 to 98°]", "Ge": "4 O (1 at 1.73, 1 at 1.74 and 2 at 1.79 Å) [GeO₄ tetrahedron, angles 105 to 120°]", "O1": "1 Ge at 1.73 Å, 1 Cu at 1.92 Å and 1 Mg at 2.08 Å", "O2": "1 Ge at 1.74 Å, 2 Mg at 2.04 and 2.14 Å and 1 Cu at 2.15 Å", "O3": "2 Ge at 1.79 Å (118° apart) and 1 Cu at 2.35 Å"}, "shortest_distances_of_other_pairs_Å": {"Cu–Mg": 3.02, "Mg–Mg": 3.07, "Ge–Ge": 3.08, "Cu–Ge": 3.18, "Mg–Ge": 3.36}, "lowest_mixture_of_other_formulas": [{"formula": "MgGeO3", "space_group": "C2/c", "share_of_atoms": 0.5, "formation_energy_eV_per_atom": -2.44, "structure_is_from": "the Materials Project"}, {"formula": "GeO2", "space_group": "P4_2/mnm", "share_of_atoms": 0.3, "formation_energy_eV_per_atom": -1.917, "structure_is_from": "the Materials Project"}, {"formula": "CuO", "space_group": "C2/c", "share_of_atoms": 0.2, "formation_energy_eV_per_atom": -0.813, "structure_is_from": "the Materials Project"}], "energy_above_that_mixture_meV_per_atom": 19}, "structure": {"cell": {"a": 9.739, "b": 9.028, "c": 5.152, "beta": 103.59}, "sites": [["Cu", "4e", 0, 0.2331, 0.25], ["Mg", "4e", 0, 0.5921, 0.25], ["Ge", "8f", 0.1991, 0.0931, 0.7721], ["O", "8f", 0.1151, 0.2464, 0.6077], ["O", "8f", 0.1175, 0.4131, 0.1338], ["O", "8f", 0.1392, 0.0669, 0.0722]], "relaxed_in": "r²SCAN+U (U = 3 eV on Cu)", "before_relaxation": {"source": "a calculated one from the Alexandria database", "space_group": "C2/c", "cell": {"a": 10.06, "b": 9.183, "c": 5.365, "beta": 107.74}, "sites": [["Cu", "4e", 0, 0.2483, 0.25], ["Mg", "4e", 0, 0.5945, 0.25], ["Ge", "8f", 0.1988, 0.0912, 0.7459], ["O", "8f", 0.1169, 0.2535, 0.6067], ["O", "8f", 0.1169, 0.415, 0.1391], ["O", "8f", 0.1376, 0.0563, 0.0211]]}}, "notes_on_the_results": {"notes": ["DFT reaches this structure both by itself and after a learned potential has taken the relaxation's first steps. No distortion of lower symmetry was looked for, except any that an order of spins or orbitals brings, so the crystal may be unstable against one.", "The lowest orders that were compared lie within 1 meV per magnetic atom of each other, so in this method the crystal would order only below about 10 K, if at all, unless other pairs of spins couple more strongly.", "The formation energy is relative to Cu's fitted energy, hcp Mg, diamond Ge and O₂'s fitted energy.", "Another structure of this formula, one from the Materials Project in space group C2/c too but with its atoms arranged differently, lies 17 meV per atom above the crystal.", "Occupations of the d shells' natural orbitals, out of 1 for each spin, with U = 3 eV on Cu: Cu, majority 1.00 × 3, 0.99 × 2 and minority 1.00 × 3, 0.99, 0.27.", "The electrons with a U may settle in several states, and this is the lowest that a search found in this cell.", "The band gap is indirect, from the zone-boundary point k = (1, 0, 0) to the zone-boundary point k = (0, 0, 0.5). The least direct gap lies at the zone-boundary point k = (1, 0, 0). Here k is in the reciprocal axes of the conventional cell."]}, "run_times": {"relaxation_and_ground_state": ["The learned potential PET-MAD, first guess at the structure, which DFT may not use (20 atoms): 15 s on 4 vCPUs (AMD EPYC).", "r²SCAN+U single point, 11 runs (20 atoms): from 11 s (48 k-points, light settings) to 31 s (48 k-points, spin-polarised) on 4 vCPUs (AMD EPYC), summing to 4.1 min.", "r²SCAN+U single point, 11 runs (spin-polarised): from 12 s (20 atoms, 64 k-points, light settings) to 31 s (20 atoms, 180 k-points) on 16 vCPUs (AMD EPYC), summing to 3.0 min.", "r²SCAN+U search for the lowest filling of the orbitals, 3 runs (20 atoms, 12 k-points, spin-polarised, light settings): 17 to 58 s each on 4 vCPUs (AMD EPYC), summing to 2.1 min.", "r²SCAN+U relaxation, 3 runs (20 atoms, spin-polarised): from 9 s (30 k-points, 2 steps) to 21 s (48 k-points, 6 steps) on 16 vCPUs (AMD EPYC), summing to 47 s.", "r²SCAN+U single point with band energies, 2 runs (20 atoms, 180 k-points, spin-polarised): 28 s (bands at 16 k-points) and 59 s (bands at 90 k-points) on 16 vCPUs (AMD EPYC).", "Together these used 1.8 vCPU-hours."]}}